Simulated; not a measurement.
{"material": "amorphous SiO₂/largely crystalline HfO₂ with an oxide layer of Ti, at 10.9×10¹⁴ cations/cm²", "family": "thinner and thicker dipole layers between amorphous silica and largely crystalline hafnia", "design": {"dopant": "Ti", "codopant": null, "share": 50, "cations": 12}, "added_cations_1e14_per_cm2": {"Ti": 10.88}, "method": "Learned potentials made this structure. NEP89 quenched the two films, and PET-MAD relaxed them, and then, with every mass set to 25 u, melted the middle of the stack at 5000 K, held it at 3200 K for 4.5 ps, cooled it to 1400 K in 9 ps and then to 100 K, and relaxed it. r²SCAN at 500 eV (PAW, Γ point, dipole correction) then relaxed it for up to 12 steps, towards 0.12 eV/Å. Atoms tagged 0 stayed where the potentials put them, and those tagged 2 moved as one body. The undoped stacks' and crystalline oxides' values were calculated beforehand in the DFT code, with the same PAW files. A threshold shift is the vacuum step of a blank, which is the same stack with a layer of HfO₂, less this stack's. The blank's layer has as many cations as this one. What HSE06 adds to the blank is taken from a blank with eight. No cell was tested for whether bonds still join the silica to the hafnia.", "check_against_measurements": "At this dose the method failed its check. With La, Al and Y, mean shifts from the blank were 0.37 V off, where predicting no shift gives 0.29, though the three came out in the measured order. From the stack with no layer, which wasn't the check's zero, they were 0.20 V off. The measured values were interpolated or scaled from other doses, and the other elements and quantities are unchecked at this one. Measured with Ti alone, in other stacks: about +0.25 V for 1 nm of its oxide (Maeng et al., Applied Physics Letters 96, 082905, 2010).", "limits": "There is no silicon channel, gate metal or fixed charge, and the layer was put at the interface by hand. The potentials have no explicit long-range electrostatics. PET-MAD's energies favour large dipoles more than r²SCAN's do, so it probably exaggerates differences between layers. The slab's free faces can set its gap. The melt's height is fixed by an assumed volume for each oxide, which the added thickness mostly repeats.", "note": "This is one small glass. Its step scatters from glass to glass by 0.6 to 1.2 V, depending on the layer, so only the mean of many is a prediction. A state's shares are as the DFT code divides it among the atoms, and another division would give other shares.", "zero_of_the_shifts": "The blank only adds HfO₂ to HfO₂, which should shift nothing, yet its vacuum step lies 0.41 ± 0.05 V from that of the stack with no layer, for an unknown cause. So the zero of these shifts is unsure by about that much, and those from the blank were mostly more negative than the measured ones. This layer's mean shift is negative from the blank and positive from the stack with no layer, so the calculation doesn't show which way it moves a threshold.", "threshold_shift_of_all_cells_V": {"mean": -0.198, "standard_error": 0.073, "cells": 126, "mean_from_the_stack_with_no_layer": 0.211}, "r2SCAN": {"vacuum_step_hafnia_less_silica_eV": -2.046, "slab_gap_eV": 3.171, "highest_filled_state_shares": {"O": 0.95, "Si": 0.02, "Hf": 0.0, "Ti": 0.02}, "lowest_empty_state_shares": {"O": 0.19, "Si": 0.0, "Hf": 0.03, "Ti": 0.77}, "threshold_shift_V": 0.2, "largest_force_left_eV_per_angstrom": 0.527, "dopants": {"Ti": {"effective_coordination_number": 4.43, "oxygen_bond_angstrom": 1.871, "share_of_its_oxygens_on_Si": 0.3, "share_of_its_oxygens_on_Hf": 0.48}}, "Si_O_Si_bridges": 41, "oxygens_on_one_Si": 14, "O_O_bonds": 0}, "structure_from_the_learned_potentials": {"cell_angstrom": [10.5, 10.5, 30.0], "elements": "O O Si O O O O Si Si O O Si O O O Si O O Si Si Si O O Si O O O Si O O Si Si O O O O O Si Si O O O Si Si O O Si O O Si O O O O O O O O O Si O Si Si O O O O Si Si O O Si O Hf O Hf O Hf Hf O O Hf Hf O O O O Hf O O O O O O O Hf O Hf O Hf O Hf O O Hf O O Hf O O O Hf O Hf O O O O O Hf O O O Hf O O O O Hf Hf O Hf Hf Hf O O O Hf O O O O O Hf O O Ti O Ti O O O O O O Ti O O O O O O Ti Ti Ti O Ti Ti Ti O O O O O O Ti O O Ti Ti", "tags": "011101000101001110010010000011001100010010101110111010100001101011110111112211121121222211222112111112122111222222221111121112121221121222211222111111111111111111111111111111111111", "positions_angstrom": [[2.293, 9.936, 7.115], [7.753, 0.7, 10.014], [3.937, 6.969, 10.968], [3.24, 5.477, 10.729], [10.026, 10.475, 7.32], [8.537, 1.485, 16.057], [7.614, 9.796, 6.011], [3.198, 8.731, 6.521], [0.568, 2.601, 8.588], [5.814, 3.156, 12.416], [9.346, 1.275, 5.223], [3.844, 1.29, 10.996], [1.461, 1.271, 8.596], [9.196, 4.045, 5.355], [8.134, 3.096, 11.269], [6.537, 6.218, 9.713], [9.993, 6.96, 12.327], [6.15, 9.936, 8.167], [1.002, 10.329, 8.014], [6.976, 4.071, 11.804], [3.392, 6.002, 7.397], [3.493, 7.612, 7.673], [7.001, 8.067, 15.122], [0.441, 7.893, 5.72], [5.853, 1.203, 6.205], [0.282, 7.858, 7.362], [1.754, 5.787, 7.463], [6.083, 5.442, 6.662], [8.052, 6.594, 10.175], [5.158, 0.481, 10.462], [0.398, 6.431, 8.172], [9.341, 2.633, 6.144], [6.311, 4.838, 10.547], [3.663, 2.789, 10.357], [2.081, 8.043, 5.448], [0.166, 2.857, 7.046], [4.703, 9.292, 6.039], [3.065, 4.176, 9.715], [6.062, 10.117, 6.55], [10.09, 9.16, 5.139], [2.041, 5.216, 18.911], [6.029, 2.026, 8.666], [8.069, 4.406, 14.486], [9.2, 10.286, 5.915], [0.947, 9.418, 9.364], [1.518, 3.778, 9.275], [1.899, 9.379, 10.678], [9.614, 5.577, 7.577], [6.08, 2.49, 17.648], [4.403, 5.521, 16.102], [9.743, 2.404, 9.455], [6.267, 6.156, 8.105], [1.54, 2.685, 15.147], [4.55, 5.86, 6.196], [2.619, 0.309, 10.713], [10.116, 6.56, 5.208], [7.469, 5.895, 5.889], [5.995, 3.833, 6.666], [8.076, 2.392, 7.124], [6.291, 0.583, 9.338], [2.863, 8.103, 10.555], [9.087, 5.544, 6.0], [8.798, 1.807, 10.602], [3.85, 4.76, 8.366], [1.005, 9.287, 12.053], [5.909, 5.592, 16.715], [5.309, 7.184, 10.131], [3.832, 7.301, 13.933], [6.465, 2.39, 7.148], [9.641, 1.015, 11.734], [0.138, 6.661, 9.748], [9.453, 7.18, 10.797], [9.623, 1.728, 20.963], [8.076, 0.406, 20.665], [4.517, 0.435, 22.851], [8.009, 1.697, 24.43], [9.41, 7.023, 20.819], [0.864, 5.697, 20.673], [9.696, 3.172, 19.412], [6.255, 2.848, 24.859], [9.487, 3.6, 14.43], [4.597, 5.821, 20.73], [9.755, 4.282, 23.328], [2.748, 2.465, 17.782], [4.516, 5.685, 22.846], [9.762, 0.406, 24.805], [1.006, 0.44, 22.847], [4.511, 6.944, 24.428], [4.852, 1.959, 15.149], [8.774, 9.391, 16.612], [9.764, 8.098, 24.857], [8.012, 8.413, 23.044], [4.514, 8.412, 23.039], [6.216, 9.623, 21.189], [7.953, 9.289, 19.303], [4.51, 1.697, 24.43], [4.553, 4.562, 19.174], [5.991, 3.163, 19.496], [6.48, 6.899, 20.308], [4.602, 9.42, 16.643], [6.441, 1.608, 20.685], [1.006, 1.697, 24.429], [10.122, 3.625, 17.197], [1.006, 3.164, 23.038], [1.008, 6.948, 24.424], [1.246, 7.565, 20.131], [8.464, 6.906, 17.9], [9.958, 5.784, 17.017], [6.266, 0.406, 24.802], [4.509, 3.159, 23.036], [2.758, 5.655, 24.79], [9.762, 9.534, 23.331], [8.005, 5.69, 22.847], [2.757, 4.278, 23.325], [8.006, 3.163, 23.04], [1.0, 5.688, 22.844], [0.505, 7.433, 17.716], [2.752, 4.764, 21.216], [6.211, 4.511, 21.235], [2.506, 7.226, 18.449], [4.064, 2.276, 20.103], [2.759, 8.095, 24.856], [0.202, 10.12, 18.816], [4.579, 0.441, 20.69], [9.753, 4.369, 21.252], [6.26, 5.655, 24.803], [4.032, 7.462, 19.802], [6.259, 8.097, 24.861], [9.865, 8.228, 19.279], [6.265, 9.53, 23.333], [8.017, 0.439, 22.849], [0.828, 0.557, 20.665], [8.038, 5.61, 20.692], [6.258, 4.282, 23.33], [9.129, 9.345, 13.793], [9.757, 2.849, 24.857], [2.759, 0.406, 24.798], [8.011, 6.945, 24.432], [2.758, 2.846, 24.855], [0.203, 6.375, 15.226], [9.833, 9.684, 21.165], [1.011, 8.414, 23.034], [9.756, 5.656, 24.8], [2.762, 9.53, 23.331], [3.497, 6.579, 16.894], [4.202, 8.54, 14.922], [5.524, 1.729, 13.468], [1.197, 2.538, 19.858], [3.123, 2.407, 15.988], [9.103, 8.786, 10.757], [6.95, 3.345, 14.966], [5.942, 8.079, 17.621], [6.262, 0.003, 16.307], [7.824, 4.054, 19.345], [10.094, 5.219, 19.074], [9.273, 0.369, 17.441], [4.476, 5.957, 14.555], [8.555, 1.452, 18.793], [7.622, 4.969, 13.02], [4.46, 7.328, 12.452], [3.106, 0.378, 16.032], [8.285, 5.555, 15.667], [7.738, 9.707, 14.996], [10.303, 2.59, 15.694], [0.531, 7.522, 13.936], [6.866, 0.542, 13.875], [9.738, 9.759, 12.114], [7.105, 6.921, 16.572], [2.796, 3.468, 19.237], [3.771, 4.07, 16.144], [2.772, 9.063, 17.651], [0.358, 0.884, 16.586], [2.24, 7.126, 13.636], [1.046, 8.994, 15.126], [4.017, 1.252, 12.608], [6.602, 1.891, 16.093], [4.994, 10.001, 18.948], [2.692, 10.26, 21.059], [1.584, 9.938, 16.471], [6.164, 8.577, 19.421]]}, "structure_after_r2SCAN": {"cell_angstrom": [10.5, 10.5, 30.0], "elements": "O O Si O O O O Si Si O O Si O O O Si O O Si Si Si O O Si O O O Si O O Si Si O O O O O Si Si O O O Si Si O O Si O O Si O O O O O O O O O Si O Si Si O O O O Si Si O O Si O Hf O Hf O Hf Hf O O Hf Hf O O O O Hf O O O O O O O Hf O Hf O Hf O Hf O O Hf O O Hf O O O Hf O Hf O O O O O Hf O O O Hf O O O O Hf Hf O Hf Hf Hf O O O Hf O O O O O Hf O O Ti O Ti O O O O O O Ti O O O O O O Ti Ti Ti O Ti Ti Ti O O O O O O Ti O O Ti Ti", "tags": "011101000101001110010010000011001100010010101110111010100001101011110111112211121121222211222112111112122111222222221111121112121221121222211222111111111111111111111111111111111111", "positions_angstrom": [[2.293, 9.936, 7.115], [7.703, 0.642, 10.034], [3.828, 6.83, 11.01], [3.16, 5.344, 10.75], [10.026, 10.475, 7.32], [7.868, 0.924, 15.868], [7.614, 9.796, 6.011], [3.198, 8.731, 6.521], [0.568, 2.601, 8.588], [5.811, 2.613, 12.04], [9.346, 1.275, 5.223], [3.733, 1.231, 10.907], [1.461, 1.271, 8.596], [9.196, 4.045, 5.355], [8.206, 3.067, 11.205], [6.454, 6.076, 9.712], [9.854, 6.55, 12.294], [6.15, 9.936, 8.167], [1.002, 10.329, 8.014], [6.816, 3.772, 11.596], [3.392, 6.002, 7.397], [3.493, 7.612, 7.673], [6.551, 7.673, 15.047], [0.441, 7.893, 5.72], [5.853, 1.203, 6.205], [0.282, 7.858, 7.362], [1.754, 5.787, 7.463], [6.083, 5.442, 6.662], [7.968, 6.404, 10.203], [5.079, 0.427, 10.44], [0.398, 6.431, 8.172], [9.341, 2.633, 6.144], [6.196, 4.607, 10.364], [3.586, 2.696, 10.202], [2.081, 8.043, 5.448], [0.166, 2.857, 7.046], [4.703, 9.292, 6.039], [3.026, 4.122, 9.662], [6.062, 10.117, 6.55], [10.09, 9.16, 5.139], [1.088, 4.726, 18.751], [6.029, 2.026, 8.666], [7.384, 3.92, 14.346], [9.2, 10.286, 5.915], [0.876, 9.37, 9.331], [1.466, 3.803, 9.246], [1.819, 9.266, 10.645], [9.614, 5.577, 7.577], [5.201, 1.97, 17.534], [3.822, 5.016, 16.125], [9.777, 2.274, 9.469], [6.267, 6.156, 8.105], [0.842, 2.147, 14.889], [4.55, 5.86, 6.196], [2.59, 0.161, 10.611], [10.116, 6.56, 5.208], [7.469, 5.895, 5.889], [5.995, 3.833, 6.666], [8.076, 2.392, 7.124], [6.244, 0.574, 9.345], [2.78, 7.965, 10.537], [9.087, 5.544, 6.0], [8.803, 1.701, 10.6], [3.85, 4.76, 8.366], [0.927, 9.172, 12.015], [5.203, 4.95, 16.974], [5.249, 7.014, 10.253], [3.553, 6.903, 14.003], [6.465, 2.39, 7.148], [9.555, 0.843, 11.764], [0.098, 6.615, 9.75], [9.367, 6.98, 10.793], [8.64, 1.205, 20.839], [7.112, -0.141, 20.503], [3.5, -0.117, 22.698], [6.992, 1.144, 24.277], [8.43, 6.466, 20.551], [-0.118, 5.198, 20.492], [8.738, 2.609, 19.27], [5.238, 2.296, 24.706], [8.766, 3.062, 14.293], [3.592, 5.278, 20.581], [8.738, 3.73, 23.174], [1.99, 2.217, 17.452], [3.499, 5.132, 22.692], [8.745, -0.146, 24.651], [-0.012, -0.112, 22.693], [3.494, 6.392, 24.274], [4.258, 1.429, 15.078], [8.178, 8.879, 16.67], [8.747, 7.545, 24.704], [6.995, 7.86, 22.891], [3.496, 7.859, 22.885], [5.186, 9.054, 21.037], [6.956, 8.691, 19.224], [3.492, 1.145, 24.277], [3.564, 4.016, 19.048], [5.013, 2.625, 19.37], [5.496, 6.325, 20.161], [3.912, 9.129, 16.642], [5.455, 1.042, 20.522], [-0.011, 1.145, 24.276], [9.329, 3.0, 17.037], [-0.011, 2.612, 22.884], [-0.009, 6.396, 24.271], [0.286, 7.046, 19.924], [7.61, 6.416, 17.693], [9.164, 5.187, 16.871], [5.248, -0.146, 24.648], [3.492, 2.606, 22.882], [1.741, 5.103, 24.636], [8.744, 8.982, 23.177], [6.987, 5.138, 22.694], [1.74, 3.726, 23.172], [6.989, 2.611, 22.886], [-0.017, 5.136, 22.691], [-0.388, 6.883, 17.528], [1.748, 4.219, 21.059], [5.2, 3.962, 21.089], [1.593, 6.717, 18.233], [3.067, 1.699, 19.883], [1.742, 7.542, 24.702], [-0.699, 9.615, 18.767], [3.584, -0.106, 20.534], [8.778, 3.846, 21.099], [5.242, 5.103, 24.65], [3.079, 6.93, 19.637], [5.242, 7.544, 24.707], [8.904, 7.707, 19.031], [5.247, 8.978, 23.18], [7.0, -0.113, 22.695], [-0.144, 0.033, 20.552], [7.062, 5.045, 20.558], [5.24, 3.729, 23.176], [8.64, 9.325, 13.767], [8.739, 2.296, 24.704], [1.742, -0.147, 24.644], [6.993, 6.392, 24.278], [1.741, 2.294, 24.702], [-0.293, 5.525, 15.183], [8.828, 9.156, 21.035], [-0.006, 7.862, 22.88], [8.738, 5.104, 24.646], [1.745, 8.978, 23.177], [2.714, 5.937, 16.819], [3.584, 8.211, 14.934], [5.204, 1.548, 13.399], [0.248, 1.942, 19.61], [2.472, 2.009, 15.684], [9.029, 8.58, 10.902], [6.212, 2.845, 14.71], [5.086, 7.58, 17.456], [5.676, -0.475, 16.309], [6.868, 3.473, 19.252], [9.159, 4.625, 18.895], [8.65, -0.106, 17.332], [4.447, 5.803, 14.826], [7.67, 0.875, 18.627], [7.09, 4.667, 12.947], [4.21, 7.086, 12.557], [2.419, -0.03, 15.852], [7.521, 5.007, 15.565], [7.217, 9.346, 14.904], [9.62, 2.037, 15.505], [0.297, 6.635, 13.922], [6.22, 0.126, 13.84], [9.653, 9.599, 12.224], [6.274, 6.392, 16.41], [1.829, 2.961, 19.039], [3.143, 3.679, 15.592], [1.901, 8.533, 17.344], [-0.267, 0.286, 16.367], [2.066, 6.322, 13.76], [0.445, 8.29, 14.743], [3.635, 1.33, 12.526], [5.889, 1.35, 16.047], [4.036, 9.483, 18.778], [1.708, 9.709, 20.928], [0.957, 9.416, 16.047], [5.214, 7.984, 19.306]]}, "run_times": ["melt and quench of 2 cells with the learned potential PET-MAD, 64 runs (180 atoms): 2,387 to 5,662 s each on 4 vCPUs (AMD EPYC, Intel Xeon).", "r²SCAN relaxation, 128 runs (180 atoms): 97 to 650 s each on 16 vCPUs (AMD EPYC, Intel Xeon).", "HSE06 single point, 4 runs (180 atoms): 464 to 600 s each on 16 vCPUs (AMD EPYC)."]}